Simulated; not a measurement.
{"formula": "Na2Mg(H2P2O7)2·4H2O", "space_group": "P2_1/m", "property": "relaxed structure and formation energy", "method": {"name": "r²SCAN+rVV10", "program": "dft", "known_error": "On layered crystals in our tests, it missed measured formation enthalpies by 0.08 eV per atom and volumes by 1.9% on average. Its competing phases and elements may have used any of our builds. Put on one zero, their energies agreed within 0.13 meV per atom in nine of ten, but about one magnetic run in fifty ended in another state."}, "notes": ["The hull is built from a list of measured and predicted phases of these elements, in the same method. Most of those were relaxed by a learned potential and then loosely by DFT, which in a few left the potential's cell as it was.", "The formation energy leaves out zero-point energy, which matters with so much hydrogen.", "A label such as Na1 counts that element's sites, in the structure's order.", "The formation energy is relative to bcc Na, hcp Mg, H₂ molecules, black P (measured enthalpies usually start from red P or else from white P, which lies higher) and O₂ molecules.", "Our list of phases has no other structure of this formula, so none was compared.", "The gap in r²SCAN+rVV10 is typically 20 to 30% too narrow, by our tests."], "structure": {"cell": {"a": 7.871, "b": 11.446, "c": 8.982, "beta": 113.98}, "sites": [["Na", "2e", 0.0174, 0.25, 0.0547], ["Na", "2e", 0.7692, 0.25, 0.5905], ["Mg", "2e", 0.4802, 0.25, 0.2387], ["H", "4f", 0.0622, 0.1832, 0.3776], ["H", "4f", 0.1227, 0.1817, 0.798], ["H", "4f", 0.1637, 0.5179, 0.8317], ["H", "4f", 0.2461, 0.505, 0.3686], ["H", "4f", 0.3821, 0.1822, 0.4825], ["H", "4f", 0.3727, 0.6836, 0.9656], ["P", "4f", 0.2997, 0.5117, 0.1459], ["P", "4f", 0.2985, 0.4993, 0.6614], ["O", "2e", 0.0527, 0.25, 0.8042], ["O", "2e", 0.4447, 0.25, 0.4601], ["O", "2e", 0.5543, 0.25, 0.0428], ["O", "2e", 1.009, 0.25, 0.3078], ["O", "4f", 0.1494, 0.0283, 0.7301], ["O", "4f", 0.1962, 0.5803, 0.9921], ["O", "4f", 0.2475, 0.5632, 0.2834], ["O", "4f", 0.2536, 0.0734, 0.5101], ["O", "4f", 0.2859, 0.119, 0.139], ["O", "4f", 0.3224, 0.6268, 0.6409], ["O", "4f", 0.4861, 0.0495, 0.8038]], "relaxed_in": "r²SCAN+rVV10", "before_relaxation": {"source": "a measured one from the Crystallography Open Database", "space_group": "P2_1/m", "cell": {"a": 8.044, "b": 11.524, "c": 9.082, "beta": 113.14}, "sites": [["Na", "2e", 0.0126, 0.25, 0.0537], ["Na", "2e", 0.7561, 0.25, 0.5901], ["Mg", "2e", 0.4689, 0.25, 0.2349], ["H", "4f", 0.0604, 0.1867, 0.3786], ["H", "4f", 0.089, 0.198, 0.786], ["H", "4f", 0.183, 0.506, 0.819], ["H", "4f", 0.244, 0.518, 0.346], ["H", "4f", 0.397, 0.1953, 0.479], ["H", "4f", 0.434, 0.701, 0.993], ["P", "4f", 0.296, 0.5101, 0.1494], ["P", "4f", 0.3106, 0.5023, 0.6709], ["O", "2e", 0.0398, 0.25, 0.794], ["O", "2e", 0.4359, 0.25, 0.4558], ["O", "2e", 0.5247, 0.25, 0.0293], ["O", "2e", 0.9963, 0.25, 0.3023], ["O", "4f", 0.1697, 0.0289, 0.7419], ["O", "4f", 0.1955, 0.5775, 0.9994], ["O", "4f", 0.2496, 0.5616, 0.2862], ["O", "4f", 0.2682, 0.0661, 0.5203], ["O", "4f", 0.2826, 0.1194, 0.1433], ["O", "4f", 0.3298, 0.6303, 0.655], ["O", "4f", 0.4956, 0.046, 0.8062]]}}, "values": {"formation_energy_eV_per_atom": -1.834, "energy_above_hull_meV_per_atom": 13, "cohesive_energy_eV_per_atom": 4.47, "band_gap_eV": 5.94, "gap_is_direct": true, "least_direct_gap_eV": 5.94, "density_g_per_cm3": 2.22, "volume_Å3_per_atom": 9.99, "magnetic_order": "none", "dimensions_of_bonding": 2, "is_polar": false, "nearest_neighbours_Å": {"H–O": 0.97, "P–O": 1.49, "Mg–O": 2.05, "Na–O": 2.28}, "neighbours": {"Na1": "6 O at 2.30 to 2.49 Å [NaO₆ octahedron, angles 76 to 103°]", "Na2": "6 O at 2.28 to 2.45 Å", "Mg": "6 O (2 at 2.05, 3 at 2.07 and 1 at 2.12 Å) [MgO₆ octahedron, angles 82 to 93°]", "H1, H2 and H6": "1 O at 0.97 Å, facing 1 O at 1.90 to 1.95 Å (O–H···O 155 to 167°)", "H3, H4 and H5": "1 O at 0.98 to 1.02 Å, facing 1 O at 1.53 to 1.69 Å (O–H···O 174 to 176°)", "P1 and P2": "4 O at 1.49 to 1.62 Å", "O1": "2 H at 0.97 Å (107° apart) and 2 Na at 2.28 and 2.38 Å (Na–O–Na 110°)", "O2": "2 H at 0.98 Å (104° apart), 1 Mg at 2.12 Å and 1 Na at 2.34 Å", "O3": "2 H at 0.97 Å (103° apart) and 1 Mg at 2.07 Å", "O4": "2 H at 0.97 Å (104° apart) and 1 Na at 2.30 Å", "O5": "1 H at 1.02 Å and 1 P at 1.56 Å", "O6": "1 P at 1.51 Å and 1 Na at 2.49 Å", "O7": "1 H at 1.02 Å, 1 P at 1.57 Å and 1 Na at 2.45 Å", "O8": "1 P at 1.51 Å", "O9 and O10": "1 P at 1.49 to 1.50 Å, 1 Mg at 2.05 to 2.07 Å and 1 Na at 2.37 to 2.45 Å", "O11": "2 P at 1.61 and 1.62 Å (130° apart)"}, "shortest_distances_of_other_pairs_Å": {"Na–Mg": 3.05, "Na–Na": 3.82}, "lowest_mixture_of_other_formulas": [{"formula": "Mg(H2PO4)2·2H2O", "space_group": "P2_1/c", "share_of_atoms": 0.568, "formation_energy_eV_per_atom": -1.766, "structure_is_from": "the Materials Project"}, {"formula": "NaH2PO4", "space_group": "P2_1/c", "share_of_atoms": 0.432, "formation_energy_eV_per_atom": -1.955, "structure_is_from": "the Materials Project"}], "energy_above_that_mixture_meV_per_atom": 13}, "measured": ["The calculation began from the structure of COD 1535026 (Harcharras et al., Journal of Solid State Chemistry 172, 160, 2003).", "Measured: volume 10.46 Å³/atom (diffraction)."], "notes_on_the_results": {"notes": ["DFT reaches this structure both by itself and after a learned potential has taken the relaxation's first steps. No distortion of lower symmetry was looked for, except any that an order of spins or orbitals brings, so the crystal may be unstable against one.", "Through its 6 O, Na1 shares an edge with 1 Mg, and corners with 1 Na (Na–O–Na 110°) and 4 P. Through its 6 O, Na2 shares a face with 1 Mg, and corners with 1 Na (Na–O–Na 110°) and 4 P. Through its 6 O, Mg shares a face with 1 Na, an edge with 1 Na, and corners with 4 P. Through its 4 O, P1 shares corners with 3 Na, 1 Mg and 1 P (P–O–P 130°). Through its 4 O, P2 shares corners with 1 Na, 1 Mg and 1 P (P–O–P 130°).", "The strongest bonds, judged by their lengths, form layers, and the shortest contact between those is H–O at 1.53 Å. Between atoms other than H it is O–O at 2.55 Å.", "The relaxed crystal is itself among the listed phases, one from the Materials Project, and the Materials Project or the COD lists a sample in its space group.", "No moments survive from a start with parallel spins.", "The band gap is direct, at Γ."]}, "run_times": {"relaxation_and_ground_state": ["The learned potential PET-MAD, first guess at the structure, which DFT may not use (74 atoms): 24 s on 4 vCPUs (Intel Xeon).", "r²SCAN+rVV10 single point, 2 runs (74 atoms, 12 k-points, spin-polarised): 18 to 19 s each on 16 vCPUs (AMD EPYC).", "r²SCAN+rVV10 relaxation, 4 runs (74 atoms): from 14 s (12 k-points, 3 steps) to 44 s (12 k-points, 13 steps) on 16 vCPUs (AMD EPYC), summing to 2.1 min.", "r²SCAN+rVV10 single point with band energies, 2 runs (74 atoms, 20 k-points): 14 s (bands at 5 k-points) and 47 s (bands at 62 k-points) on 16 vCPUs (AMD EPYC).", "Together these used 61 vCPU-minutes."]}}